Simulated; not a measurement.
{"material": "amorphous Si₀.₈Ta₀.₂O₂.₁ on GaSb", "family": "amorphous insulators on silicon, germanium and other cubic channels", "design": {"channel": "GaSb", "host": "Si", "guest": "Ta", "share": 0.2, "nitrogen": 0}, "what": "one cell of amorphous Si₀.₈Ta₀.₂O₂.₁", "formula": "Ta8O84Si32", "method": "Quenched from the melt with the learned potential PET-MAD, which also gave the vibrations, and relaxed with its cell in r²SCAN (our DFT code). The gap with vibrations is from one snapshot, so its difference from the gap at rest is noisy. A gap is at Γ. It passes over one filled level for every 20 anions, and up to as many empty ones that are spread over fewer than ten atoms. The optical permittivity is from r²SCAN in VASP.", "check_against_measurements": {"summary": "This method failed its check, against internal photoemission from one group on 12 channels and photoemission from seven groups on silicon. Between channels, a change in the insulator's conduction edge over the channel's valence edge was 0.68 eV off (root mean square), where 0.5 was allowed and predicting no change gives 0.70. A change of insulator was 0.69 eV off for electrons, against 0.64, and 0.87 for holes, against 0.92. Without silica, both were about twice as far off as predicting no change. Against internal photoemission, the conduction edges of insulators other than silica lay 0.5 eV too low on silicon, on average, and 0.5 eV too high on germanium. Barriers for holes were 0.7 eV too high on average, and Al₂O₃'s and HfO₂'s on silicon 0.9 to 2.3 eV too high. Nine of the alloy channels weren't compared, SiGe among them. The channel's gap, which the barrier for electrons subtracts, is unchecked, as are the density, the permittivity and the bonds.", "properties": {}}, "caveats": ["By our own rule, a cell is partly crystallised if its cations' strongest Bragg peak is over half a perfect crystal's. Glassy ones have 0.15 to 0.4 of it, and some lie between.", "The hybrid's gaps of these glasses can miss those of real films by about 2 eV either way. Silica's is 9.9 eV against a measured 8.9 (Afanas'ev and Stesmans, 2000)."], "quench_ps": 13.8, "partly_crystallised": false, "density_g_cm3": 3.323, "optical_permittivity_zz": 2.497, "gap_ev": {"r2scan": 5.026, "hse06": 6.223, "dielectric_dependent_pbe0": 8.525, "dielectric_dependent_pbe0_with_vibrations": 8.305}, "cations": {"Si": {"anions_around": 4.0, "median_bond_angstrom": 1.623}, "Ta": {"anions_around": 5.5, "median_bond_angstrom": 1.943}}, "largest_force_left_ev_angstrom": 0.034, "structure_from_learned_potential": {"lattice_angstrom": [[12.278, 0.0, 0.0], [0.0, 12.278, 0.0], [0.0, 0.0, 12.278]], "sites_fractional": [["O", 0.2799, 0.6956, 0.9601], ["O", 0.0202, 0.5027, 0.3012], ["O", 0.4, 0.4805, 0.9142], ["O", 0.4497, 0.1641, 0.7649], ["Si", 0.4397, 0.3943, 0.4066], ["O", 0.3473, 0.2685, 0.9196], ["Si", 0.0374, 0.3297, 0.677], ["O", 0.6903, 0.1174, 0.9217], ["Si", 0.3824, 0.1486, 0.8763], ["O", 0.1815, 0.6245, 0.342], ["O", 0.6131, 0.5752, 0.2026], ["O", 0.7548, 0.4223, 0.5458], ["Si", 0.8322, 0.4511, 0.6481], ["O", 0.5923, 0.6472, 0.4012], ["Si", 0.5899, 0.0357, 0.9352], ["O", 0.2602, 0.6982, 0.5668], ["Si", 0.7067, 0.3987, 0.8416], ["Si", 0.9388, 0.6471, 0.0415], ["Si", 0.0208, 0.9567, 0.5943], ["Si", 0.2294, 0.7338, 0.2947], ["O", 0.0933, 0.9453, 0.902], ["O", 0.0886, 0.2985, 0.3535], ["Ta", 0.0939, 0.1748, 0.4502], ["Si", 0.9927, 0.3753, 0.3106], ["O", 0.3871, 0.1429, 0.1697], ["Si", 0.346, 0.0904, 0.457], ["O", 0.8948, 0.3635, 0.3981], ["O", 0.7506, 0.5062, 0.3464], ["Si", 0.0571, 0.602, 0.3768], ["O", 0.9604, 0.34, 0.1893], ["O", 0.4473, 0.1196, 0.3774], ["Si", 0.7107, 0.2211, 0.2574], ["O", 0.3234, 0.9604, 0.4659], ["O", 0.1637, 0.8403, 0.3459], ["O", 0.7075, 0.0129, 0.4701], ["O", 0.2881, 0.5961, 0.7729], ["Ta", 0.7155, 0.1283, 0.5653], ["Si", 0.1694, 0.7588, 0.6455], ["O", 0.0883, 0.8437, 0.5901], ["O", 0.7173, 0.2776, 0.7904], ["O", 0.4138, 0.9274, 0.1175], ["O", 0.7689, 0.7065, 0.281], ["Ta", 0.3684, 0.6888, 0.6827], ["Si", 0.2827, 0.9002, 0.3576], ["O", 0.7844, 0.1147, 0.2846], ["O", 0.7667, 0.4797, 0.7576], ["O", 0.2257, 0.7263, 0.1638], ["O", 0.5828, 0.4397, 0.8397], ["O", 0.2302, 0.0262, 0.0615], ["O", 0.046, 0.6254, 0.9614], ["O", 0.0966, 0.0535, 0.5509], ["Si", 0.8381, 0.7934, 0.872], ["O", 0.4089, 0.6206, 0.131], ["O", 0.7479, 0.087, 0.7104], ["O", 0.3873, 0.3272, 0.5072], ["O", 0.9918, 0.0911, 0.365], ["O", 0.6109, 0.9572, 0.04], ["O", 0.5881, 0.2241, 0.5867], ["O", 0.8442, 0.7037, 0.9675], ["O", 0.067, 0.5689, 0.5019], ["O", 0.0923, 0.6607, 0.6966], ["Ta", 0.1892, 0.5783, 0.9063], ["Si", 0.5385, 0.6377, 0.1156], ["O", 0.8758, 0.8879, 0.2979], ["O", 0.5847, 0.9586, 0.8268], ["Ta", 0.8631, 0.3782, 0.0748], ["O", 0.96, 0.3192, 0.9719], ["O", 0.3962, 0.5206, 0.3872], ["Si", 0.2893, 0.6453, 0.0834], ["O", 0.4764, 0.8115, 0.6939], ["O", 0.0642, 0.2629, 0.7864], ["O", 0.2389, 0.1534, 0.4122], ["O", 0.5548, 0.4441, 0.4593], ["O", 0.0869, 0.4519, 0.6819], ["O", 0.9066, 0.3438, 0.669], ["O", 0.2719, 0.0757, 0.8639], ["O", 0.9452, 0.726, 0.1501], ["O", 0.2073, 0.4272, 0.8697], ["Si", 0.7688, 0.3969, 0.4167], ["Si", 0.0386, 0.5623, 0.6282], ["Si", 0.7648, 0.1584, 0.8216], ["Si", 0.1707, 0.0458, 0.9451], ["O", 0.0844, 0.2681, 0.5724], ["O", 0.4715, 0.0915, 0.9563], ["O", 0.5886, 0.1808, 0.2263], ["Si", 0.3319, 0.3824, 0.8535], ["Ta", 0.8579, 0.0167, 0.3855], ["O", 0.8659, 0.9234, 0.904], ["Si", 0.5015, 0.5699, 0.4596], ["O", 0.9726, 0.7021, 0.3593], ["O", 0.5643, 0.7668, 0.1338], ["Si", 0.3297, 0.0248, 0.1475], ["O", 0.3744, 0.3599, 0.7287], ["O", 0.7187, 0.777, 0.8149], ["O", 0.3683, 0.1279, 0.5805], ["Si", 0.9826, 0.9185, 0.833], ["Ta", 0.4425, 0.2502, 0.6341], ["O", 0.8935, 0.5287, 0.0827], ["Si", 0.001, 0.2212, 0.8934], ["O", 0.0852, 0.1456, 0.9592], ["O", 0.7566, 0.2961, 0.1581], ["O", 0.5049, 0.6437, 0.8037], ["O", 0.7541, 0.3995, 0.9626], ["O", 0.9147, 0.949, 0.5165], ["O", 0.4405, 0.3189, 0.2982], ["O", 0.2225, 0.5341, 0.054], ["Si", 0.8916, 0.7568, 0.2699], ["O", 0.9876, 0.9852, 0.72], ["O", 0.5701, 0.5914, 0.996], ["O", 0.2827, 0.9919, 0.2646], ["Si", 0.6823, 0.6116, 0.3095], ["O", 0.2584, 0.8021, 0.7323], ["O", 0.8426, 0.17, 0.5091], ["Si", 0.5139, 0.5406, 0.8879], ["Si", 0.517, 0.8678, 0.0652], ["O", 0.4611, 0.6165, 0.575], ["O", 0.4855, 0.8125, 0.9473], ["O", 0.6981, 0.2943, 0.3695], ["Ta", 0.5641, 0.8055, 0.8153], ["O", 0.9067, 0.5585, 0.6318], ["O", 0.3488, 0.7861, 0.3302], ["O", 0.9531, 0.7898, 0.8016], ["O", 0.8905, 0.1576, 0.8582], ["Si", 0.4642, 0.1914, 0.2664]]}, "structure_after_r2scan": {"lattice_angstrom": [[11.803, 0.115, 0.325], [0.115, 12.58, -0.192], [0.325, -0.192, 12.432]], "sites_fractional": [["O", 0.2842, 0.6808, 0.976], ["O", 0.0784, 0.4866, 0.2893], ["O", 0.3763, 0.4835, 0.9148], ["O", 0.4649, 0.164, 0.7614], ["Si", 0.4322, 0.3815, 0.4159], ["O", 0.3525, 0.2647, 0.9223], ["Si", 0.0435, 0.3474, 0.6727], ["O", 0.7015, 0.1026, 0.8968], ["Si", 0.3928, 0.1473, 0.8725], ["O", 0.1964, 0.6427, 0.3624], ["O", 0.6097, 0.5878, 0.2008], ["O", 0.7563, 0.4165, 0.5416], ["Si", 0.8246, 0.4535, 0.6468], ["O", 0.5713, 0.6347, 0.4079], ["Si", 0.5989, 0.0253, 0.9219], ["O", 0.2733, 0.7041, 0.5653], ["Si", 0.699, 0.4001, 0.849], ["Si", 0.929, 0.6402, 0.0476], ["Si", 0.0198, 0.9677, 0.5994], ["Si", 0.2198, 0.7477, 0.2983], ["O", 0.0933, 0.9563, 0.9061], ["O", 0.0773, 0.2748, 0.3357], ["Ta", 0.0768, 0.1823, 0.4567], ["Si", 0.0118, 0.3757, 0.2927], ["O", 0.3947, 0.1427, 0.173], ["Si", 0.342, 0.0931, 0.4623], ["O", 0.9044, 0.3945, 0.3787], ["O", 0.7265, 0.492, 0.3377], ["Si", 0.0762, 0.5854, 0.3741], ["O", 0.9762, 0.354, 0.1714], ["O", 0.4474, 0.1138, 0.3767], ["Si", 0.7306, 0.2083, 0.2607], ["O", 0.3096, 0.9686, 0.4577], ["O", 0.1464, 0.8524, 0.3486], ["O", 0.7278, 0.048, 0.4642], ["O", 0.2653, 0.5965, 0.7807], ["Ta", 0.7462, 0.1691, 0.543], ["Si", 0.1683, 0.7686, 0.632], ["O", 0.1101, 0.8696, 0.5811], ["O", 0.7103, 0.2808, 0.7993], ["O", 0.4081, 0.9353, 0.1123], ["O", 0.7641, 0.6955, 0.3026], ["Ta", 0.3604, 0.6841, 0.6931], ["Si", 0.2667, 0.9167, 0.3483], ["O", 0.8125, 0.1065, 0.2777], ["O", 0.7518, 0.4781, 0.758], ["O", 0.1974, 0.7237, 0.1733], ["O", 0.5686, 0.4379, 0.8554], ["O", 0.2285, 0.0467, 0.058], ["O", 0.041, 0.6135, 0.9663], ["O", 0.078, 0.0781, 0.5701], ["Si", 0.8429, 0.788, 0.8824], ["O", 0.3955, 0.6282, 0.156], ["O", 0.7667, 0.1173, 0.6821], ["O", 0.3798, 0.3148, 0.5143], ["O", 0.0195, 0.0627, 0.3615], ["O", 0.616, 0.9518, 0.0263], ["O", 0.5977, 0.2399, 0.5837], ["O", 0.8386, 0.7044, 0.9782], ["O", 0.0673, 0.5377, 0.4916], ["O", 0.0698, 0.6816, 0.6516], ["Ta", 0.1927, 0.5632, 0.9219], ["Si", 0.5274, 0.6464, 0.1223], ["O", 0.8847, 0.8669, 0.3072], ["O", 0.5894, 0.9449, 0.8173], ["Ta", 0.8614, 0.379, 0.073], ["O", 0.9596, 0.327, 0.9598], ["O", 0.3791, 0.5028, 0.4057], ["Si", 0.2759, 0.6408, 0.0996], ["O", 0.4775, 0.7959, 0.696], ["O", 0.0752, 0.2753, 0.7721], ["O", 0.2336, 0.1608, 0.4281], ["O", 0.55, 0.4326, 0.4627], ["O", 0.0808, 0.4711, 0.6872], ["O", 0.9055, 0.352, 0.6702], ["O", 0.2819, 0.0742, 0.8578], ["O", 0.9407, 0.714, 0.1561], ["O", 0.1944, 0.4136, 0.8815], ["Si", 0.7714, 0.3991, 0.4109], ["Si", 0.0316, 0.5665, 0.6151], ["Si", 0.771, 0.1655, 0.8049], ["Si", 0.1736, 0.0551, 0.9412], ["O", 0.0932, 0.2957, 0.5609], ["O", 0.4796, 0.0895, 0.9498], ["O", 0.6034, 0.1721, 0.2366], ["Si", 0.3253, 0.3724, 0.8592], ["Ta", 0.8798, 0.0035, 0.3785], ["O", 0.8596, 0.9172, 0.9115], ["Si", 0.4871, 0.5532, 0.4705], ["O", 0.9752, 0.6729, 0.3564], ["O", 0.5564, 0.7727, 0.1289], ["Si", 0.3241, 0.0354, 0.1459], ["O", 0.3699, 0.3527, 0.7342], ["O", 0.727, 0.7648, 0.8187], ["O", 0.3768, 0.1212, 0.5833], ["Si", 0.9849, 0.9154, 0.8411], ["Ta", 0.4455, 0.2459, 0.6349], ["O", 0.8763, 0.5284, 0.0881], ["Si", 0.0085, 0.232, 0.8781], ["O", 0.091, 0.159, 0.9438], ["O", 0.7685, 0.2887, 0.1648], ["O", 0.4945, 0.639, 0.8109], ["O", 0.7479, 0.4032, 0.9668], ["O", 0.9158, 0.953, 0.5189], ["O", 0.4427, 0.3095, 0.3057], ["O", 0.2144, 0.5296, 0.0728], ["Si", 0.8924, 0.7378, 0.28], ["O", 0.9793, 0.9723, 0.7271], ["O", 0.55, 0.5937, 0.0026], ["O", 0.2619, 0.0053, 0.2586], ["Si", 0.6691, 0.6055, 0.3136], ["O", 0.2424, 0.7955, 0.7356], ["O", 0.894, 0.1921, 0.4955], ["Si", 0.4978, 0.5431, 0.8958], ["Si", 0.5149, 0.8703, 0.0589], ["O", 0.4536, 0.5942, 0.5914], ["O", 0.4827, 0.8121, 0.9449], ["O", 0.7219, 0.2786, 0.3805], ["Ta", 0.5668, 0.7963, 0.8133], ["O", 0.8938, 0.5604, 0.6244], ["O", 0.3411, 0.8077, 0.3121], ["O", 0.9708, 0.785, 0.8203], ["O", 0.8994, 0.1673, 0.8414], ["Si", 0.47, 0.1848, 0.2711]]}, "run_times": ["r²SCAN and HSE06 on the channel's crystal in our DFT code (8 atoms): 64 s on 16 vCPUs (AMD EPYC).", "melt, quench and vibrations of the glass with PET-MAD, 6 runs (124 atoms): 1,035 to 2,204 s each on 4 vCPUs (AMD EPYC, Intel Xeon).", "r²SCAN relaxation of the glass in our DFT code, 6 runs (124 atoms): 179 to 843 s each on 16 vCPUs (AMD EPYC).", "levels of the glass in our DFT code, once with HSE06 and twice with dielectric-dependent PBE0, 6 runs (124 atoms): 319 to 1,192 s each on 16 vCPUs (AMD EPYC, Intel Xeon).", "melt and quench of the insulator on the channel with PET-MAD, 10 runs (255 atoms): 961 to 4,937 s each on 16 vCPUs (AMD EPYC, Intel Xeon).", "r²SCAN relaxation of the stack in our DFT code, 10 runs (255 atoms): 377 to 817 s each on 16 vCPUs (AMD EPYC, Intel Xeon)."]}